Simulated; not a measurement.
{"material": "amorphous SiO₂/largely crystalline HfO₂ with an oxide layer of 50% Gd and 50% Nb", "family": "dipole layers between amorphous silica and largely crystalline hafnia", "design": {"dopant": "Nb", "codopant": "Gd", "share": 50}, "added_cations_1e14_per_cm2": {"Gd": 3.63, "Nb": 3.63}, "method": "Learned potentials made this structure. NEP89 quenched the two films, and PET-MAD relaxed them, and then, with every mass set to 25 u, melted the middle of the stack at 5000 K, held it at 3200 K for 4.5 ps, cooled it to 1400 K in 9 ps and then to 100 K, and relaxed it. r²SCAN in VASP at 420 eV (PAW, Γ point, dipole correction) then relaxed it for up to 12 steps, towards 0.12 eV/Å. Atoms tagged 0 stayed where the potentials put them, and those tagged 2 moved as one body. A threshold shift is the vacuum step of a blank, which is the same stack with a layer of HfO₂, less this stack's. The learned potential is poor for open 4f shells, so it melted Y in place of Gd, and only the DFT relaxation tells the two apart. There Gd is trivalent, with its 4f electrons held in the core, so their levels are left out of the gap. Our DFT code has no PAW file of Eu, Gd or Yb with 4f in the core, so VASP calculated these cells. The undoped ones are our DFT code's.", "check_against_measurements": "This method missed its check: for six elements, differences between mean shifts were 0.32 V off, where 0.25 was allowed and predicting no change gives 0.44. That supports a large change's direction, and not its size. The other quantities are unchecked. Measured with Gd alone, in other stacks: about −0.35 V from a cap of unknown dose, though +0.11 V without the gate's silicon overlayer (Caraveo-Frescas et al., Applied Physics Letters, 2012). No measured shift was compared for Nb.", "limits": "There is no silicon channel, gate metal or fixed charge, and the layer was put at the interface by hand. The potentials have no explicit long-range electrostatics. PET-MAD's energies favour large dipoles more than r²SCAN's do, so it probably exaggerates differences between layers. The slab's free faces can set its gap. The melt's height is fixed by an assumed volume for each oxide, which the added thickness mostly repeats.", "note": "This is one small glass. Its step scatters from glass to glass by 0.6 to 1.2 V, depending on the layer, so only the mean of many is a prediction. A state's shares are of its weight inside VASP's PAW spheres, and another division would give other shares.", "zero_of_the_shifts": "The blank only adds HfO₂ to HfO₂, which should shift nothing, yet its vacuum step lies 0.26 ± 0.05 V from that of the stack with no layer, for an unknown cause. So the zero of these shifts is unsure by about that much, and those from the blank were mostly more negative than the measured ones. This layer's mean shift is negative from the blank and positive from the stack with no layer, so the calculation doesn't show which way it moves a threshold.", "threshold_shift_of_all_cells_V": {"mean": -0.213, "standard_error": 0.074, "cells": 127, "mean_from_the_stack_with_no_layer": 0.05}, "r2SCAN": {"vacuum_step_hafnia_less_silica_eV": -0.892, "slab_gap_eV": 2.744, "highest_filled_state_shares": {"O": 0.92, "Si": 0.0, "Hf": 0.07, "Nb": 0.0, "Gd": 0.01}, "lowest_empty_state_shares": {"O": 0.15, "Si": 0.0, "Hf": 0.0, "Nb": 0.83, "Gd": 0.01}, "threshold_shift_V": -0.885, "largest_force_left_eV_per_angstrom": 0.211, "dopants": {"Gd": {"effective_coordination_number": 5.17, "oxygen_bond_angstrom": 2.269, "share_of_its_oxygens_on_Si": 0.61, "share_of_its_oxygens_on_Hf": 0.33}, "Nb": {"effective_coordination_number": 4.36, "oxygen_bond_angstrom": 1.924, "share_of_its_oxygens_on_Si": 0.61, "share_of_its_oxygens_on_Hf": 0.17}}, "Si_O_Si_bridges": 36, "oxygens_on_one_Si": 24, "O_O_bonds": 0}, "structure_from_the_learned_potentials": {"cell_angstrom": [10.5, 10.5, 30.0], "elements": "O O Si O Si Si Si O O O O Si O O O O O O O Si O Si O Si O Si Si O O Si O Si O O O O O Si O O Si O Si Si O O Si O O O O Si Si O O O Si O Si O O O O O O O O Si O Si Si O O O O O Hf O O Hf Hf Hf O O Hf O O O O O Hf O O Hf Hf Hf Hf O O O O O Hf O Hf O O O Hf O O O O O O O Hf Hf Hf Hf Hf O Hf Hf O O O O O O Hf O O Hf O O O Hf O O Hf O O O O Nb Gd O O O O O O O Gd O Nb Gd O O O O Nb O O O Nb Gd", "tags": "101011100100100101101010100100100100001110111010000001001110011101100010112121111111211222211212121111211221211222221111112121111111211112211111111111111111111111111111", "positions_angstrom": [[3.438, 1.327, 10.12], [4.858, 1.587, 7.739], [4.964, 6.819, 9.622], [4.294, 5.002, 6.817], [8.356, 1.786, 14.316], [10.297, 2.982, 12.202], [0.9, 10.498, 17.029], [9.667, 4.363, 6.222], [8.791, 8.791, 8.365], [9.096, 2.283, 12.971], [9.619, 6.216, 7.885], [8.195, 3.984, 6.843], [4.469, 6.098, 10.988], [8.882, 0.385, 5.271], [7.023, 5.058, 6.486], [7.48, 2.264, 10.543], [2.601, 3.229, 6.006], [4.377, 1.62, 12.96], [3.145, 3.715, 11.714], [2.325, 1.642, 6.107], [0.631, 4.448, 16.433], [7.65, 1.052, 6.116], [8.586, 0.289, 14.905], [9.894, 7.629, 8.622], [4.332, 9.524, 11.57], [5.708, 5.776, 7.074], [1.197, 8.036, 6.346], [1.969, 8.573, 11.128], [0.794, 8.129, 7.943], [0.125, 5.529, 6.791], [6.031, 7.89, 10.254], [8.999, 10.402, 8.371], [2.305, 1.253, 7.71], [3.141, 5.02, 15.435], [0.942, 1.291, 5.364], [7.701, 0.554, 7.668], [5.988, 5.991, 8.662], [3.509, 1.893, 8.616], [6.48, 10.382, 10.516], [7.558, 9.901, 20.257], [3.043, 8.943, 12.291], [0.524, 9.231, 5.493], [5.881, 9.121, 11.308], [5.284, 1.41, 14.331], [1.22, 6.157, 12.029], [8.339, 3.732, 8.439], [1.835, 5.538, 16.275], [3.242, 3.494, 8.626], [4.696, 9.592, 7.182], [5.389, 7.23, 6.413], [7.774, 2.646, 6.064], [4.857, 0.524, 6.481], [4.173, 8.086, 7.09], [7.551, 4.842, 10.766], [3.883, 7.493, 8.584], [3.593, 0.827, 5.498], [8.281, 3.613, 10.078], [2.33, 9.921, 13.394], [0.725, 7.596, 11.494], [1.544, 5.079, 7.451], [6.196, 0.616, 5.583], [9.128, 5.524, 15.115], [1.085, 1.97, 12.122], [10.176, 7.541, 10.253], [0.556, 6.672, 5.725], [9.12, 0.393, 9.881], [9.812, 3.453, 10.73], [10.387, 0.167, 5.85], [2.803, 8.039, 6.23], [2.924, 4.26, 7.221], [7.839, 0.724, 10.852], [10.269, 0.291, 7.461], [10.194, 2.579, 20.201], [8.531, 1.068, 21.902], [6.103, 4.589, 22.906], [0.521, 9.37, 15.815], [1.828, 6.335, 23.882], [5.098, 6.322, 21.442], [1.954, 0.992, 16.318], [2.001, 6.319, 19.717], [5.258, 4.604, 15.806], [6.948, 6.595, 18.316], [5.321, 10.359, 14.601], [8.482, 8.209, 21.961], [9.514, 1.086, 23.66], [2.571, 2.91, 22.038], [0.203, 4.221, 13.199], [6.102, 1.088, 22.913], [8.3, 2.836, 24.007], [3.158, 8.087, 23.844], [6.991, 6.341, 22.287], [9.077, 2.72, 15.427], [8.432, 8.297, 18.134], [1.829, 9.832, 23.886], [4.059, 8.034, 21.959], [6.992, 2.837, 22.288], [1.646, 3.066, 20.122], [8.298, 6.33, 24.003], [8.078, 6.474, 20.279], [3.083, 8.09, 20.098], [1.758, 9.78, 18.191], [2.644, 9.736, 22.059], [9.515, 4.587, 23.648], [2.101, 2.858, 18.268], [8.169, 9.825, 16.748], [3.154, 1.084, 23.834], [0.077, 2.828, 22.944], [7.025, 3.866, 16.495], [6.992, 9.838, 22.291], [8.483, 4.501, 21.869], [2.608, 6.388, 22.008], [8.297, 9.832, 24.013], [0.076, 6.334, 22.947], [0.076, 9.832, 22.956], [6.101, 8.088, 22.914], [0.789, 4.582, 24.72], [4.089, 4.604, 22.002], [3.965, 1.126, 21.938], [5.905, 9.93, 19.025], [8.933, 4.459, 19.809], [6.484, 2.914, 18.285], [8.233, 0.13, 12.265], [9.514, 8.087, 23.656], [9.141, 8.294, 20.024], [3.156, 4.588, 23.832], [0.536, 7.735, 20.103], [2.498, 1.069, 20.362], [0.442, 4.952, 19.916], [7.42, 0.829, 18.176], [8.862, 5.581, 17.91], [3.486, 1.985, 17.257], [5.057, 9.936, 21.15], [0.788, 1.087, 24.729], [8.903, 1.152, 19.7], [2.097, 6.244, 17.689], [5.364, 5.327, 13.816], [10.187, 10.118, 20.165], [1.828, 2.833, 23.881], [0.787, 8.081, 24.728], [7.423, 2.607, 20.233], [1.684, 9.65, 20.14], [4.689, 3.667, 17.572], [6.712, 4.736, 19.115], [4.998, 2.822, 21.442], [4.862, 1.195, 18.5], [9.229, 4.174, 16.614], [6.59, 6.082, 12.1], [7.766, 8.382, 15.361], [0.156, 8.11, 13.023], [6.765, 2.074, 14.111], [1.216, 6.624, 15.025], [9.9, 0.37, 17.564], [4.549, 2.382, 15.423], [6.488, 8.408, 12.661], [5.543, 8.356, 15.301], [6.16, 9.474, 17.07], [2.965, 1.98, 11.823], [3.272, 5.521, 12.924], [3.068, 4.64, 20.178], [8.808, 3.068, 18.188], [3.262, 8.514, 15.86], [5.78, 6.376, 16.612], [10.152, 5.97, 13.662], [8.675, 6.58, 12.771], [3.344, 7.688, 13.298], [5.841, 7.942, 19.22], [1.886, 8.581, 14.788], [8.561, 8.983, 13.465]]}, "structure_after_r2SCAN": {"cell_angstrom": [10.5, 10.5, 30.0], "elements": "O O Si O Si Si Si O O O O Si O O O O O O O Si O Si O Si O Si Si O O Si O Si O O O O O Si O O Si O Si Si O O Si O O O O Si Si O O O Si O Si O O O O O O O O Si O Si Si O O O O O Hf O O Hf Hf Hf O O Hf O O O O O Hf O O Hf Hf Hf Hf O O O O O Hf O Hf O O O Hf O O O O O O O Hf Hf Hf Hf Hf O Hf Hf O O O O O O Hf O O Hf O O O Hf O O Hf O O O O Nb Gd O O O O O O O Gd O Nb Gd O O O O Nb O O O Nb Gd", "tags": "101011100100100101101010100100100100001110111010000001001110011101100010112121111111211222211212121111211221211222221111112121111111211112211111111111111111111111111111", "positions_angstrom": [[3.345, 1.392, 10.146], [4.858, 1.587, 7.739], [4.982, 6.839, 9.617], [4.294, 5.002, 6.817], [8.208, 2.205, 14.273], [10.216, 3.22, 12.207], [0.821, 11.04, 16.844], [9.667, 4.363, 6.222], [8.791, 8.791, 8.365], [8.862, 2.744, 12.906], [9.619, 6.216, 7.885], [8.195, 3.984, 6.843], [4.476, 6.15, 10.99], [8.882, 0.385, 5.271], [7.023, 5.058, 6.486], [7.447, 2.379, 10.45], [2.601, 3.229, 6.006], [4.272, 2.08, 12.94], [2.79, 3.867, 11.591], [2.325, 1.642, 6.107], [0.555, 4.924, 16.34], [7.65, 1.052, 6.116], [8.449, 0.705, 14.834], [9.894, 7.629, 8.622], [4.38, 9.645, 11.394], [5.708, 5.776, 7.074], [1.197, 8.036, 6.346], [1.976, 8.737, 10.955], [0.794, 8.129, 7.943], [0.125, 5.529, 6.791], [6.056, 7.913, 10.252], [8.999, 10.402, 8.371], [2.305, 1.253, 7.71], [3.068, 5.47, 15.404], [0.942, 1.291, 5.364], [7.701, 0.554, 7.668], [5.988, 5.991, 8.662], [3.509, 1.893, 8.616], [6.587, 10.414, 10.385], [7.504, 10.452, 20.145], [3.052, 9.157, 12.1], [0.524, 9.231, 5.493], [5.925, 9.224, 11.219], [5.152, 1.849, 14.313], [1.217, 6.398, 12.022], [8.339, 3.732, 8.439], [1.765, 6.011, 16.233], [3.242, 3.494, 8.626], [4.696, 9.592, 7.182], [5.389, 7.23, 6.413], [7.774, 2.646, 6.064], [4.857, 0.524, 6.481], [4.173, 8.086, 7.09], [7.555, 4.969, 10.752], [3.883, 7.493, 8.584], [3.593, 0.827, 5.498], [8.272, 3.732, 10.066], [2.39, 10.294, 13.085], [0.729, 7.813, 11.431], [1.544, 5.079, 7.451], [6.196, 0.616, 5.583], [8.941, 5.9, 14.991], [0.866, 2.062, 12.239], [10.163, 7.62, 10.234], [0.556, 6.672, 5.725], [9.149, 0.459, 9.86], [9.813, 3.613, 10.684], [10.387, 0.167, 5.85], [2.803, 8.039, 6.23], [2.924, 4.26, 7.221], [7.85, 0.866, 10.777], [10.269, 0.291, 7.461], [10.124, 3.148, 20.106], [8.475, 1.627, 21.772], [6.038, 5.171, 22.768], [0.492, 9.926, 15.587], [1.763, 6.917, 23.745], [5.026, 6.902, 21.345], [1.841, 1.591, 16.17], [1.939, 6.897, 19.644], [5.175, 5.068, 15.818], [6.907, 7.123, 18.246], [5.206, 10.79, 14.537], [8.41, 8.782, 21.839], [9.448, 1.669, 23.523], [2.52, 3.473, 21.917], [0.204, 4.458, 13.18], [6.036, 1.671, 22.776], [8.234, 3.418, 23.87], [3.092, 8.669, 23.707], [6.926, 6.923, 22.15], [8.976, 3.111, 15.38], [8.375, 8.816, 18.065], [1.763, 10.415, 23.749], [3.997, 8.619, 21.836], [6.926, 3.42, 22.151], [1.57, 3.653, 20.032], [8.232, 6.913, 23.866], [8.037, 7.037, 20.165], [3.028, 8.677, 19.966], [1.689, 10.367, 18.037], [2.582, 10.323, 21.923], [9.45, 5.169, 23.51], [1.999, 3.417, 18.183], [8.078, 10.314, 16.683], [3.088, 1.667, 23.696], [0.011, 3.411, 22.807], [6.922, 4.282, 16.456], [6.926, 10.421, 22.154], [8.41, 5.062, 21.739], [2.539, 6.976, 21.876], [8.231, 10.415, 23.876], [0.01, 6.916, 22.81], [0.01, 10.415, 22.818], [6.035, 8.671, 22.777], [0.723, 5.164, 24.583], [4.032, 5.181, 21.88], [3.899, 1.708, 21.812], [5.836, 10.442, 18.933], [8.89, 5.01, 19.713], [6.391, 3.41, 18.247], [8.192, 0.458, 12.258], [9.448, 8.669, 23.519], [9.098, 8.872, 19.93], [3.09, 5.171, 23.695], [0.488, 8.326, 19.999], [2.445, 1.647, 20.226], [0.379, 5.531, 19.836], [7.334, 1.354, 18.081], [8.782, 6.084, 17.796], [3.371, 2.476, 17.224], [5.004, 10.502, 21.032], [0.723, 1.669, 24.592], [8.837, 1.715, 19.604], [2.019, 6.76, 17.624], [5.324, 5.6, 13.82], [10.139, 10.695, 20.012], [1.762, 3.416, 23.743], [0.722, 8.663, 24.59], [7.333, 3.116, 20.141], [1.633, 10.231, 19.994], [4.592, 4.13, 17.551], [6.676, 5.254, 19.03], [4.936, 3.404, 21.318], [4.76, 1.65, 18.416], [9.142, 4.606, 16.541], [6.648, 6.242, 12.133], [7.736, 8.801, 15.356], [0.216, 8.454, 12.914], [6.627, 2.512, 14.1], [1.124, 7.069, 14.996], [9.814, 0.856, 17.39], [4.436, 2.818, 15.418], [6.513, 8.639, 12.634], [5.496, 8.768, 15.203], [6.089, 9.954, 16.981], [2.762, 2.104, 11.834], [3.238, 5.67, 12.862], [2.995, 5.213, 20.075], [8.732, 3.556, 18.154], [3.184, 8.974, 15.737], [5.72, 6.828, 16.572], [10.163, 6.243, 13.626], [8.768, 6.899, 12.61], [3.268, 7.955, 13.186], [5.805, 8.463, 19.149], [1.832, 9.003, 14.601], [8.607, 9.314, 13.455]]}, "run_times": ["melt and quench of 2 cells with the learned potential PET-MAD, 64 runs (168 atoms): 2,176 to 6,065 s each on 4 vCPUs (AMD EPYC, Intel Xeon).", "r²SCAN relaxation in VASP, 128 runs (168 atoms): 936 to 8,833 s each on 16 vCPUs (AMD EPYC, Intel Xeon).", "HSE06 single point in VASP, 4 runs (168 atoms): 1,689 to 2,091 s each on 16 vCPUs (AMD EPYC)."]}